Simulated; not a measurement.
{"formula": "Dy2PtAl6Si4", "space_group": "R-3m", "property": "electric field gradients and quadrupole couplings", "method": {"name": "r²SCAN", "program": "our DFT code", "known_error": "In our tests on 74 crystals, 83 quadrupole couplings of various elements lay typically 10% from the measured ones, and within 25% four times in five, though small ones can be far off."}, "notes": ["The gradients are for atoms at rest. Vzz is the tensor's principal value of largest size. A coupling is the size of eQVzz/h, for the isotope's tabulated quadrupole moment Q (Stone, IAEA, INDC(NDS)-0833, 2021). A site's number counts its element's sites in the structure's order. The gradients are calculated with harder PAW data than usual, which can change the gradients at elements other than Pt by about a tenth.", "Spin–orbit coupling is left out, which can move the gradients at and beside Pt. In our tests it moved some heavy elements' by next to nothing, and Bi's in Bi₂Se₃ by over half.", "The gradient at Pt is what is left of large parts that cancel. In our repeats of gradients over 0.3 × 10²¹ V/m² that passed our other checks, our DFT code's and VASP's sizes differed by over a quarter at 3 of 36 sites of Pd and 12 of 55 of Pt.", "In our tests on five metals of lanthanides with 4f in the core, each relaxed in both codes, our DFT code's and VASP's gradients at atoms other than the lanthanide and Pt differed by up to a quarter, and small ones and their asymmetries by more.", "Any hyperfine field from the 4f moments of Dy is left out.", "The remaining notes are on the crystal's structure and ground state.", "Dy is calculated as trivalent, with its 4f electrons held in the core, so their moment and levels are left out. Its PAW file is pslibrary's, regenerated with an added f projector that was set by agreement with VASP.", "The ground state's values with spin–orbit coupling are our DFT code's without it, plus the changes that VASP finds in r²SCAN, since our DFT code can't add it with our PAW files that hold 4f electrons in the core."], "caution": "Some of these results are doubtful; see the notes after them.", "structure": {"cell": {"a": 4.146, "c": 50.759}, "sites": [["Dy", "6c", 0, 0, 0.4337], ["Pt", "3a", 0, 0, 0], ["Al", "6c", 0, 0, 0.0497], ["Al", "6c", 0, 0, 0.1849], ["Al", "6c", 0, 0, 0.3182], ["Si", "6c", 0, 0, 0.135], ["Si", "6c", 0, 0, 0.2662]], "relaxed_in": "r²SCAN", "starting_structure": "a measured one from the Crystallography Open Database"}, "values": {"sites": {"Dy": {"Vzz_1e21_V_per_m2": null}, "Al1": {"Vzz_1e21_V_per_m2": -2.1, "asymmetry": 0.0, "isotope": "27Al", "quadrupole_coupling_size_MHz": 7.46, "highest_NQR_line_MHz": 2.24}, "Al2": {"Vzz_1e21_V_per_m2": -0.17, "asymmetry": 0.0, "isotope": "27Al", "quadrupole_coupling_size_MHz": 0.605, "highest_NQR_line_MHz": 0.181}, "Al3": {"Vzz_1e21_V_per_m2": 2.54, "asymmetry": 0.0, "isotope": "27Al", "quadrupole_coupling_size_MHz": 8.99, "highest_NQR_line_MHz": 2.7}, "Si1": {"Vzz_1e21_V_per_m2": -0.45, "asymmetry": 0.0}, "Si2": {"Vzz_1e21_V_per_m2": -0.93, "asymmetry": 0.0}}}, "ground_state": {"method": "r²SCAN", "program": "our DFT code", "energy_above_hull_meV_per_atom": 0, "magnetic_order_without_4f_moments": "none"}, "notes_on_the_results": {"notes": ["In 10²¹ V/m², Vzz comes out as +0.64 (asymmetry 0.00) at Dy. That isn't given as a value, since the 4f electrons are frozen as a round shell, which leaves out their own gradient.", "At Pt, a coarser mesh of k-points changes the gradient by 25%.", "By Löwdin's projections, Pt's d orbitals hold 9.03 electrons, and dxy + dx²−y² − (dxz + dyz)/2 − dz² is +0.02, with z along the axis of Vzz. These counts move charge from anions to cations, so they compare only between sites with like neighbours, and to about 0.03 electron. A positive imbalance makes Vzz more positive, but uneven p orbitals, which aren't counted, often outweigh it.", "At Al1, Al2, Al3, Si1 and Si2, a coarser mesh of k-points may change the gradient by up to a quarter, or by 0.04 × 10²¹ V/m² where it is small."]}, "run_times": {"this_property": ["Our DFT code, r²SCAN single point with electric field gradients (13 atoms, 675 k-points, 800 eV cutoff): 15 s on 16 vCPUs (AMD EPYC).", "Our DFT code, r²SCAN single point with electric field gradients (13 atoms, 361 k-points, 800 eV cutoff): 33 s on 4 vCPUs (AMD EPYC).", "Our DFT code, r²SCAN single point (13 atoms, 361 k-points): 22 s on 4 vCPUs (AMD EPYC).", "Together these used 7.7 vCPU-minutes."]}}